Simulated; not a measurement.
{"step": "Cu(hfac)(cod)* → Cu(cyclo[CCH2CH2CHCHCH2CH2CH])(hfac)* + H*", "covered_by": "H*, 25 in the cell, or 13.7 a nm²", "abbreviations": {"cod": "1,5-cyclooctadiene, C8H12", "hfac": "hexafluoroacetylacetonate, C5HO2F6"}, "face": "θ-CuAl₂(001)", "about": "Part of a network of reactions for the thermal atomic layer deposition of CuAl2 on itself. The slab was cut from the crystal at rev-vdW-DF2's lattice (a = 6.044, c = 4.870 Å), and is 7.1 Å thick, with its lowest 55% of atoms held and Al outermost. In rev-vdW-DF2 it had the lowest surface energy of 29 endings of 9 low-index faces that aren't polar, each in its smallest cell, at chemical potentials midway between those of the film's equilibria with its two neighbouring solids. In rev-vdW-DF2's tests of this slab with Cl, CO and an adatom, a finer k-mesh than the energies' moved an energy of adsorption by up to 0.07 eV (5.8%), a wider cell (where the site was the same) by 0.02 eV (1.8%), and more held layers by 0.10 eV (8.0%), where the percentages are of those energies' mean size. The film is taken to be this form of the crystal, though it may grow in another, or be amorphous.", "method": "Plane-wave PAW DFT in our DFT code. rev-vdW-DF2 made the structures and vibrations, from starts that learned potentials proposed, and r²SCAN+rVV10, optB88-vdW and RPBE are single points on those structures. optB88-vdW is close kin to rev-vdW-DF2, so their agreement shows little. RPBE has no dispersion, so it binds large fragments too weakly, to the slab and to each other. A star marks what is adsorbed. Energies are electronic, with no zero-point energy unless they say so. PET-MAD ran with D3 dispersion. The slab is Al80Cu30, with its lowest 60 atoms held, in a cell of 1.83 nm² by 27.5 Å, with a dipole correction. Its k-mesh is 2×2 shifted for structures and 3×3 for energies, which are extrapolated from a Gaussian smearing of 0.2 eV. Each energy had a search for lower electronic states. rev-vdW-DF2's also tested for a magnet, and the other methods have spin only where it found one. In a bond or a structure the slab's atoms are marked (s) and the layer's (l), and z is from the slab's highest atom under the layer alone. Atoms count as bonded within 1.22 times the sum of their covalent radii plus 0.1 Å, and hollows of different stacking aren't told apart. Wavenumbers are with the slab held still, so by the reduced mass the stretch of a bond to one of its atoms is too low, by up to about half where that atom is much the lighter. The layer is held still too, so the stretch of a heavy atom's bond to one of its light atoms can be several times too low. The layer's copies are spectators, and whatever the equation names is added to them. Every structure has that same count, which stay whole on the slab but are arranged anew, and its energy is taken against the layer alone, as its own search arranged it, which needn't be the lowest way. What is added can squeeze the spectators into the rest of a small cell, which can cost more than on a wide face at this coverage. Only a metal atom that is added, bare or in a complex, may bond to spectators, and not if one of its ligands is their like. Any other bond to one counts as another species, and so as another step. Whether such a layer would form, or last at a process's temperature, isn't tested here. Each reactant and product is at its lowest found, in a cell of its own with the whole layer. But Cu(hfac)(cod)* was sought by landing the free molecule, so a lower form may lie behind a barrier. A path may pass through such a form, and the values still count from the given one.", "the_layer_alone_in_rev-vdW-DF2": {"copies_by_their_bonds": {"H to 2 Al": 12, "H to 1 Al": 11, "H to 1 Al and 1 Cu": 2}, "copies_under_a_slab_atom": 1, "it_rebuilds_the_face": "It moves atoms of the slab by up to about 1.4 Å."}, "search": "The learned potential PET-MAD began 18 scans and 40 guesses with the bonds half made, tried tops in 64 further arrangements of the spectators, and refined the lowest. A further search put DFT's top on the clean face among the spectators. DFT tried only the lowest few paths, and a lower one may exist. Moves between sites, of the spectators too, are taken to be faster than the step.", "known_errors": ["Against 15 barriers of small molecules on Ru, Rh, Ir and NiAl, derived from measurements (three are those of functionals that match molecular beams, one of them RPBE), the mean absolute error was 0.41 eV (46% of the mean size) in rev-vdW-DF2, 0.50 (55%) in r²SCAN+rVV10, 0.35 (39%) in optB88-vdW and 0.16 (18%) in RPBE. On average rev-vdW-DF2 put the 7 from the gas 0.56 eV (77%) too low, the 5 splittings on the surface 0.29 eV (31%) too low and the 3 recombinations 0.28 eV (22%) too high. In rev-vdW-DF2, 29 differences between them of over 0.2 eV (0.87 on average) were 58% off, and 86% had the right sign. So rev-vdW-DF2 missed our pass mark (0.2 eV and 25%, with differences under 50% off and 85% right in sign). RPBE met it. Trends between faces are barely tested. No measured case had a halogen, a precursor or a large ligand, or was on Mo or a silicide.", "In all 26 whole reactions that were checked against tabulated enthalpies (of metal halides, carbonyls and RuO₄), all four methods put the way from the gaseous precursor to the film too far uphill, by a mean 1.6 to 1.9 eV a molecule (47% to 57% of the mean size). Their spread doesn't show this error, and how it's shared among the steps is unknown.", "That check is of clean faces. Among spectators only two values were checked, water's binding among O on Ru and CO's barrier to burning among O on Rh (with 0.44 of a layer, against the measured 0.5), and the mean absolute error was 0.18 eV (20% of the mean size) in rev-vdW-DF2, 0.33 (37%) in r²SCAN+rVV10, 0.18 (21%) in optB88-vdW and 0.27 (30%) in RPBE. These are too few for a pass.", "A lower arrangement may exist. A fragment that is no step's reactant has seldom had such a start.", "Of 161 random states and tops on covered faces, a search twice as long from another seed found one lower by over 0.1 eV for 29 (18%), by 1.12 eV at most, and only a higher one for 25. It found one for 1 of the 2 that had none.", "In 14 random cases with no spin in the narrower cells, VASP's r²SCAN+rVV10 gave the saddles' heights over their two ends within 0.008 eV of this program's on average (1.0% of their mean size), and 0.04 eV at worst."], "outcome": "The top is a saddle that was converged on DFT's forces, with a negative curvature along its mode. DFT relaxations from its two sides gave the structures before and after it. Those could stop at 0.05 eV/Å, so either may be a shelf and no true minimum.", "top_above_the_reactants_eV": {"covered": {"r²SCAN+rVV10": 3.15, "optB88-vdW": 2.75, "RPBE": 3.16}}, "top_above_the_free_molecule_eV": {"covered": {"r²SCAN+rVV10": -0.34, "optB88-vdW": -0.74, "RPBE": 2.68, "signs": "differ, but only by RPBE's"}}, "rates": {"about": "By transition-state theory, at kT/h over the highest in free energy of the top and the two sides, with no tunnelling, diffusion or count of equivalent paths. Where two fragments meet, a constant is per site, and is to be multiplied by both coverages. The adsorbate's atoms vibrate harmonically on a rigid slab, with imaginary modes and those under 50 cm⁻¹ raised to that, which understates the entropy of what is loosely bound. They leave out the layer's own vibrations and the entropy of its arrangements. The products apart have no energy here, so no rise to them is counted.", "°C": [200, 300, 400], "forward": {"rev-vdW-DF2_zero_point_change_to_the_top_eV": -0.21, "rev-vdW-DF2_prefactor_over_the_top_at_300_°C_per_s": "1.4e+12", "log10_rate_constant_per_s": {"rev-vdW-DF2": [-14.5, -9.8, -6.5], "r²SCAN+rVV10": [-19.3, -13.7, -9.8], "optB88-vdW": [-15.0, -10.2, -6.8], "RPBE": [-19.4, -13.9, -9.9], "range": [4.9, 4.1, 3.4], "range_without_RPBE": [4.8, 3.9, 3.3]}}, "from_the_gas": {"about": "Of an ideal gas that is trapped at every collision, and then either leaves or takes this step, on 15 sites a nm². It assumes a free way to where the path begins, which may be a ready hole in the layer, so the real chance may be orders of magnitude lower.", "collisions_per_site_and_s_at_10_Pa": [4100.0, 3800.0, 3500.0], "log10_chance_per_collision_if_the_way_in_is_free": {"rev-vdW-DF2": [-2.0, -2.9, -3.5], "r²SCAN+rVV10": [-2.4, -3.2, -3.8], "optB88-vdW": [0.0, -0.2, -0.9], "RPBE": [-34.6, -29.8, -26.4], "range": [34.6, 29.6, 25.5], "range_without_RPBE": [2.4, 3.0, 2.9]}}}, "in_rev-vdW-DF2": {"apart": {"Cu(hfac)(cod)*": "Cu to 1 Al; O to 1 Al (×2); C to 1 Al; Cu to a spectator's H", "H*": "H to 1 Al and 1 Cu"}, "along_the_path": {"before": {"eV_against_the_top_on_the_structures_mesh": -1.41, "parting_C12–H13_Å": 1.1, "bonded": "O to 1 Al (×2); C to 1 Al"}, "top": {"eV_against_the_top_on_the_structures_mesh": 0.0, "parting_C12–H13_Å": 1.51, "bonded": "C to 1 Al (×2); H to 2 Al; O to 1 Al (×2)"}, "after": {"eV_against_the_top_on_the_structures_mesh": -0.87, "parting_C12–H13_Å": 2.98, "bonded": "C to 1 Al (×2); H to 1 Al; O to 1 Al (×2)"}}, "at_the_top": {"bonds_to_the_slab_Å": {"C12–Al(s)": [2.17], "H13–Al(s)": [1.84, 2.02], "O22–Al(s)": [1.82], "C26–Al(s)": [2.12], "O27–Al(s)": [1.82]}, "own_bonds_Å": {"Cu1–C2": 2.19, "Cu1–C4": 2.19, "C2–C4": 1.37, "C4–C6": 1.51, "C6–C9": 1.56, "Cu1–C12": 2.15, "C9–C12": 1.52, "Cu1–C14": 2.06, "C12–C14": 1.41, "C14–C16": 1.51, "C2–C19": 1.51, "C16–C19": 1.55, "Cu1–O22": 2.12, "O22–C23": 1.38, "C23–C24": 1.35, "C24–C26": 1.48, "Cu1–O27": 2.1, "C26–O27": 1.44, "C26–C28": 1.52, "C28–F29": 1.37, "C28–F30": 1.36, "C28–F31": 1.36, "C23–C32": 1.51, "C32–F33": 1.35, "C32–F34": 1.36, "C32–F35": 1.38}, "bader_charge_e": -2.59, "bader_charges_e": {"Cu1": 0.69, "C2": -0.09, "C4": -0.09, "C6": 0.04, "C9": 0.03, "C12": -0.59, "C14": -0.1, "C16": 0.05, "C19": 0.04, "O22": -1.32, "C23": 0.51, "C24": -0.02, "C26": 0.01, "O27": -1.26, "C28": 1.69, "F29": -0.63, "F30": -0.64, "F31": -0.65, "C32": 1.7, "F33": -0.63, "F34": -0.62, "F35": -0.64}, "work_function_eV": {"the_layer_alone": 5.19, "with_it": 4.41}, "wavenumbers_cm-1": "1010i 41 45 50 58 61 73 79 84 88 98 109 120 137 155 175 178 182 208 221 228 237 256 274 299 321 327 330 348 384 404 424 443 465 472 501 506 518 521 554 593 614 628 651 673 689 701 731 740 775 783 799 825 839 840 856 864 882 936 943 957 969 976 988 999 1028 1045 1055 1069 1088 1107 1144 1159 1165 1182 1196 1217 1234 1251 1254 1280 1286 1313 1315 1325 1377 1411 1422 1432 1440 1459 1549 1620 2919 2925 2951 2959 2984 2987 3002 3004 3037 3045 3065 3096", "to_the_nearest_spectators_Å": ["H11–H(l) 1.95", "H15–H(l) 2.10", "H15–H(l) 2.25"]}}, "notes": ["Cu(hfac)(cod)* is bound differently on the clean face (Cu to 1 Al; O to 1 Al; C to 1 Al; O to 2 Al), so the two faces' values are of unlike states."], "doubts": ["The barrier to getting through the layer from the gas has no estimate here, and may be what limits this step.", "Some of these results are doubtful; see the notes after them."], "notes_on_the_results": {"doubts": ["Cu(hfac)(cod)*, with the layer, moves an atom of the slab by about 1.35 Å, so it doesn't simply lie on the face as that was cut.", "In rev-vdW-DF2 1 of 7 starts of Cu(hfac)(cod)* didn't stay as they were. The lowest of those became Cu(cod)* + hfac*, 0.52 eV above the given state, which may be short-lived.", "On PET-MAD 17 of 112 starts of Cu(hfac)(cod)* broke up, so it may split where it reaches the slab, as most of those starts put it in a ready hole in the layer. Its state is only the lowest that stayed whole.", "In rev-vdW-DF2 4 of 5 starts of Cu(hfac)(cod)* on the clean face didn't stay as they were. The lowest of those became Cu(cod)* + hfac*, 0.62 eV below the given state, which may be short-lived.", "On PET-MAD 19 of 112 starts of Cu(hfac)(cod)* on the clean face broke up, so it may split as it lands. Its state is only the lowest that stayed whole.", "H*, with the layer, moves an atom of the slab by about 1.44 Å, so it doesn't simply lie on the face as that was cut.", "The top, with the layer, moves an atom of the slab by about 1.36 Å, so it doesn't simply lie on the face as that was cut."]}, "run_times": ["a search for a fragment's layers with the learned potential PET-MAD (153 atoms): 3,264 s on 16 vCPUs (AMD EPYC).", "anneals by molecular dynamics, and relaxations with a learned potential, and not DFT (135 atoms): 103 s on one shared H100.", "relaxations with a learned potential, and not DFT (135 atoms): 2 s on one shared H100.", "rev-vdW-DF2 relaxation of a slab in our DFT code, 5 runs (135 atoms): 84 to 272 s each on 16 vCPUs (AMD EPYC, Intel Xeon).", "rev-vdW-DF2 single point on a slab in our DFT code, with a search for lower electronic states, 4 runs (135 to 170 atoms): 34 to 610 s each on 16 vCPUs (AMD EPYC, Intel Xeon).", "a search for a fragment's poses with the learned potential PET-MAD (145 atoms): 3,083 s on 16 vCPUs (AMD EPYC).", "a search for a step's saddles with the learned potential PET-MAD, 3 runs (145 to 170 atoms): 1,715 to 3,279 s each on 16 vCPUs (AMD EPYC).", "a search for a fragment's poses among spectators with the learned potential PET-MAD (170 atoms): 3,930 s on 16 vCPUs (AMD EPYC).", "rev-vdW-DF2 search for a saddle and its ends in our DFT code, with the learned potential PET-MAD choosing the steps, 3 runs (170 atoms): 1,120 to 8,273 s each on 16 vCPUs (AMD EPYC).", "r²SCAN+rVV10 single point on a slab in our DFT code, with a search for lower electronic states, 2 runs (135 to 170 atoms): 271 to 429 s each on 16 vCPUs (Intel Xeon).", "optB88-vdW single point on a slab in our DFT code, with a search for lower electronic states, 2 runs (135 to 170 atoms): 148 to 224 s each on 16 vCPUs (Intel Xeon).", "RPBE single point on a slab in our DFT code, with a search for lower electronic states, 2 runs (135 to 170 atoms): 71 to 130 s each on 16 vCPUs (AMD EPYC, Intel Xeon).", "rev-vdW-DF2 force constants of an adsorbate by finite differences in our DFT code, 6 runs (170 atoms): 881 to 2,570 s each on 16 vCPUs (AMD EPYC, Intel Xeon)."]}